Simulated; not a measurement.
{"material": "amorphous Al₀.₅Sm₀.₅O₁.₀₉N₀.₂₇ on Si", "family": "amorphous insulators on silicon, germanium and other cubic channels", "design": {"channel": "Si", "host": "Sm", "guest": "Al", "share": 0.5, "nitrogen": 0.2}, "what": "one periodic stack of amorphous Al₀.₅Sm₀.₅O₁.₀₉N₀.₂₇ and Si(001), with two interfaces", "formula": "Al26Sm26N18O67Si88", "method": "A stack is periodic, with two abrupt interfaces on Si(001), and has no native oxide, interlayer, hydrogen or fixed charge. The insulator has just enough extra anions to take the electrons of the faces' cut bonds. The insulator was melted and quenched between the faces by the learned potential PET-MAD, with every mass set to 25 u, under restraints that keep the channel whole, its back bonds free of anions, the anions apart and the film unpolarised. Then r²SCAN relaxed it for up to about eight steps at one k-point, with the channel's inner planes held, and lined up the two sides by the potentials at their atoms. The insulator's edges are medians over 6 cells of the glass alone, which PET-MAD quenched and r²SCAN relaxed. They are from PBE0 with 1/ε∞ of exact exchange, in one snapshot of PET-MAD's zero-point and 300 K vibrations. The channel's edges are HSE06's at r²SCAN's lattice, with the valence edge raised as spin–orbit coupling raises r²SCAN's. The code is our DFT code, but for the channel's lattice and spin–orbit shift and the glass's ε∞, which are VASP's.", "check_against_measurements": {"summary": "This method failed its check, against internal photoemission from one group on 12 channels and photoemission from seven groups on silicon. Between channels, a change in the insulator's conduction edge over the channel's valence edge was 0.68 eV off (root mean square), where 0.5 was allowed and predicting no change gives 0.70. A change of insulator was 0.69 eV off for electrons, against 0.64, and 0.87 for holes, against 0.92. Without silica, both were about twice as far off as predicting no change. Against internal photoemission, the conduction edges of insulators other than silica lay 0.5 eV too low on silicon, on average, and 0.5 eV too high on germanium. Barriers for holes were 0.7 eV too high on average, and Al₂O₃'s and HfO₂'s on silicon 0.9 to 2.3 eV too high. Nine of the alloy channels weren't compared, SiGe among them. The channel's gap, which the barrier for electrons subtracts, is unchecked, as are the density, the permittivity and the bonds.", "properties": {}}, "known_limit": "Where our DFT code holds a lanthanide's 4f shell in the core, it uses pslibrary's PAW files with an added f projector. That projector was set by agreement with VASP, so a repeat in VASP isn't wholly independent.", "caveats": ["The potential feels no long-range field, and it sets where the ions near the interface end up, and so the interface's dipole. Melting eight pairs again in r²SCAN moved their mean barriers by up to 0.7 eV, and the standard errors leave that out.", "A stack has a gap if r²SCAN gives it over 0.3 eV at its one k-point. The others are averaged in, and the mean is unsound if they are the majority.", "The learned potential treated Sm as Y. DFT has Sm with its 4f shell in the core, so the edges leave out any 4f levels.", "By our own rule, a cell is partly crystallised if its cations' strongest Bragg peak is over half a perfect crystal's. Glassy ones have 0.15 to 0.4 of it, and some lie between.", "The hybrid's gaps of these glasses can miss those of real films by about 2 eV either way. Silica's is 9.9 eV against a measured 8.9 (Afanas'ev and Stesmans, 2000)."], "against_photoemission": "This very pair wasn't compared. In the check's Al₂O₃ on Si, the insulator's conduction edge over the channel's valence edge is 1.37 eV below the median of 4 series of measurements (whose values span 0.6 eV), and the barrier for holes is 1.87 eV above the median of 6 series of measurements (whose values span 1.0 eV). In the check's Al₂Hf₂O₇ on Si, the insulator's conduction edge over the channel's valence edge is 0.76 eV below one group's measured value, and the barrier for holes is 1.77 eV above one group's measured value. In the check's AlLaO₃ on Si, the insulator's conduction edge over the channel's valence edge is within 0.1 eV of one group's measured value, and the barrier for holes is 0.36 eV above what follows from that group's gap of the insulator. Nitrogen moves the valence edge, and this design may miss by another amount.", "this_stack": {"electron_barrier_ev": 1.385, "hole_barrier_ev": 2.162, "r2scan_gap_at_one_k_point_ev": 0.033}, "mean_of_all_stacks": {"electron_barrier_ev": 1.303, "hole_barrier_ev": 2.246, "percent_with_a_gap": 70.0}, "partly_crystallised": false, "strongest_bragg_peak_of_the_cations": 0.195, "mean_atom_of_the_channel_faces": {"bonds_to_insulator_anions": 1.875, "bonds_to_insulator_cations": 0.0, "bonds_along_the_face": 0.125, "share_with_under_four_bonds": 0.0}, "largest_force_left_ev_angstrom": 0.04, "quench_ps": 13.8, "structure_from_learned_potential": {"lattice_angstrom": [[10.88, 0.0, 0.0], [0.0, 10.88, 0.0], [0.0, 0.0, 31.173]], "sites_fractional": [["Si", 0.9792, 0.989, 0.4421], ["Si", 0.2779, 0.2658, 0.4391], ["Si", 0.9872, 0.4909, 0.4344], ["Si", 0.2761, 0.7803, 0.4465], ["Si", 0.4909, 0.9804, 0.4419], ["Si", 0.7656, 0.2869, 0.4441], ["Si", 0.476, 0.4851, 0.4443], ["Si", 0.7652, 0.7662, 0.4373], ["Si", 0.1303, 0.3728, 0.395], ["Si", 0.3856, 0.125, 0.3961], ["Si", 0.1297, 0.8814, 0.3998], ["Si", 0.3718, 0.6307, 0.3984], ["Si", 0.6239, 0.3844, 0.3965], ["Si", 0.8721, 0.1348, 0.399], ["Si", 0.6234, 0.8746, 0.3936], ["Si", 0.8772, 0.6304, 0.392], ["Si", 0.0003, 0.2491, 0.3513], ["Si", 0.2519, 0.0028, 0.3522], ["Si", 0.0079, 0.7566, 0.351], ["Si", 0.2518, 0.5044, 0.3513], ["Si", 0.5055, 0.2529, 0.351], ["Si", 0.7509, 0.0055, 0.3516], ["Si", 0.4987, 0.747, 0.3507], ["Si", 0.749, 0.5026, 0.3498], ["Si", 0.125, 0.125, 0.3054], ["Si", 0.375, 0.375, 0.3054], ["Si", 0.125, 0.625, 0.3054], ["Si", 0.375, 0.875, 0.3054], ["Si", 0.625, 0.125, 0.3054], ["Si", 0.875, 0.375, 0.3054], ["Si", 0.625, 0.625, 0.3054], ["Si", 0.875, 0.875, 0.3054], ["Si", 0.0, 0.0, 0.2618], ["Si", 0.25, 0.25, 0.2618], ["Si", 0.0, 0.5, 0.2618], ["Si", 0.25, 0.75, 0.2618], ["Si", 0.5, 0.0, 0.2618], ["Si", 0.75, 0.25, 0.2618], ["Si", 0.5, 0.5, 0.2618], ["Si", 0.75, 0.75, 0.2618], ["Si", 0.125, 0.375, 0.2181], ["Si", 0.375, 0.125, 0.2181], ["Si", 0.125, 0.875, 0.2181], ["Si", 0.375, 0.625, 0.2181], ["Si", 0.625, 0.375, 0.2181], ["Si", 0.875, 0.125, 0.2181], ["Si", 0.625, 0.875, 0.2181], ["Si", 0.875, 0.625, 0.2181], ["Si", 0.0, 0.25, 0.1745], ["Si", 0.25, 0.0, 0.1745], ["Si", 0.0, 0.75, 0.1745], ["Si", 0.25, 0.5, 0.1745], ["Si", 0.5, 0.25, 0.1745], ["Si", 0.75, 0.0, 0.1745], ["Si", 0.5, 0.75, 0.1745], ["Si", 0.75, 0.5, 0.1745], ["Si", 0.125, 0.125, 0.1309], ["Si", 0.375, 0.375, 0.1309], ["Si", 0.125, 0.625, 0.1309], ["Si", 0.375, 0.875, 0.1309], ["Si", 0.625, 0.125, 0.1309], ["Si", 0.875, 0.375, 0.1309], ["Si", 0.625, 0.625, 0.1309], ["Si", 0.875, 0.875, 0.1309], ["Si", 0.9902, 0.0045, 0.0873], ["Si", 0.2489, 0.2582, 0.0884], ["Si", 0.9947, 0.4968, 0.0859], ["Si", 0.2516, 0.747, 0.0901], ["Si", 0.5049, 0.9981, 0.0873], ["Si", 0.7592, 0.2491, 0.0857], ["Si", 0.4993, 0.5001, 0.0837], ["Si", 0.7441, 0.7551, 0.0845], ["Si", 0.1198, 0.3685, 0.0414], ["Si", 0.3886, 0.1411, 0.0494], ["Si", 0.1143, 0.8648, 0.0517], ["Si", 0.3634, 0.6308, 0.0406], ["Si", 0.6372, 0.3737, 0.042], ["Si", 0.8836, 0.1309, 0.0372], ["Si", 0.6184, 0.8791, 0.0366], ["Si", 0.8684, 0.6253, 0.0424], ["Si", 0.0614, 0.2042, 0.9899], ["Si", 0.2426, 0.01, 0.0221], ["Si", 0.0336, 0.713, 0.004], ["Si", 0.1838, 0.5429, 0.0021], ["Si", 0.5304, 0.2333, 0.9978], ["Si", 0.7331, 0.0286, 0.9933], ["Si", 0.4418, 0.7952, 0.9921], ["Si", 0.7353, 0.5174, 0.9934], ["N", 0.9048, 0.8616, 0.7641], ["O", 0.545, 0.2187, 0.7537], ["Al", 0.8159, 0.9593, 0.8986], ["N", 0.4103, 0.4916, 0.6169], ["Sm", 0.9311, 0.2216, 0.6882], ["Al", 0.9613, 0.931, 0.6491], ["O", 0.2539, 0.2655, 0.5647], ["O", 0.3133, 0.0061, 0.6869], ["N", 0.7266, 0.7272, 0.4886], ["O", 0.9518, 0.2688, 0.5594], ["Al", 0.117, 0.6305, 0.5203], ["Al", 0.0294, 0.7411, 0.9013], ["Al", 0.8851, 0.1337, 0.58], ["O", 0.7968, 0.6108, 0.6359], ["O", 0.4762, 0.5575, 0.8875], ["Al", 0.5708, 0.9082, 0.8396], ["O", 0.4885, 0.4569, 0.7927], ["Sm", 0.3495, 0.7353, 0.8652], ["Sm", 0.7528, 0.5535, 0.7023], ["Al", 0.4405, 0.098, 0.6655], ["N", 0.4057, 0.2613, 0.6706], ["Sm", 0.2733, 0.9687, 0.9286], ["O", 0.469, 0.3298, 0.9652], ["Al", 0.3462, 0.59, 0.6604], ["Al", 0.2563, 0.7895, 0.7641], ["Al", 0.4323, 0.8627, 0.6868], ["O", 0.0149, 0.5736, 0.8953], ["Sm", 0.9247, 0.4137, 0.7948], ["N", 0.0463, 0.3491, 0.7382], ["O", 0.3733, 0.3735, 0.4589], ["O", 0.9482, 0.5945, 0.7122], ["N", 0.0344, 0.7833, 0.6309], ["Sm", 0.4624, 0.4022, 0.5461], ["Al", 0.1955, 0.1112, 0.6938], ["O", 0.0426, 0.533, 0.4813], ["O", 0.1643, 0.5068, 0.5543], ["Sm", 0.3927, 0.3348, 0.7465], ["O", 0.5809, 0.7895, 0.667], ["Al", 0.047, 0.4731, 0.6977], ["O", 0.4115, 0.9253, 0.8345], ["O", 0.6873, 0.693, 0.7496], ["O", 0.2193, 0.5062, 0.9524], ["O", 0.9835, 0.9986, 0.5937], ["Sm", 0.4233, 0.0417, 0.774], ["O", 0.888, 0.5533, 0.5606], ["O", 0.6453, 0.4696, 0.5675], ["Sm", 0.8305, 0.0479, 0.7963], ["Sm", 0.0836, 0.963, 0.8459], ["Al", 0.153, 0.7306, 0.6699], ["O", 0.1917, 0.9278, 0.7846], ["Sm", 0.8569, 0.8784, 0.5207], ["O", 0.0918, 0.3154, 0.824], ["O", 0.6485, 0.4339, 0.657], ["Sm", 0.8017, 0.7308, 0.8213], ["Al", 0.7005, 0.252, 0.7552], ["O", 0.0017, 0.7585, 0.9567], ["Al", 0.055, 0.9384, 0.7476], ["O", 0.7707, 0.2494, 0.8085], ["Sm", 0.325, 0.1007, 0.5365], ["N", 0.7055, 0.2803, 0.4935], ["O", 0.0369, 0.2776, 0.9464], ["O", 0.8771, 0.3976, 0.4542], ["Al", 0.6369, 0.1461, 0.5174], ["N", 0.3231, 0.7603, 0.6522], ["O", 0.8263, 0.1971, 0.6278], ["O", 0.4988, 0.1975, 0.5441], ["O", 0.7871, 0.1278, 0.7332], ["O", 0.3086, 0.6764, 0.7999], ["Sm", 0.6224, 0.714, 0.9103], ["O", 0.1316, 0.2152, 0.6589], ["O", 0.2314, 0.7065, 0.4897], ["O", 0.0476, 0.0147, 0.694], ["N", 0.6178, 0.1216, 0.9728], ["O", 0.2456, 0.9218, 0.5745], ["O", 0.0312, 0.7622, 0.5433], ["O", 0.5714, 0.0291, 0.484], ["N", 0.4331, 0.7644, 0.9392], ["O", 0.2452, 0.1749, 0.7461], ["Al", 0.4926, 0.3997, 0.6586], ["N", 0.5107, 0.7871, 0.5736], ["O", 0.776, 0.3878, 0.7399], ["Sm", 0.4966, 0.3741, 0.8548], ["O", 0.2211, 0.2048, 0.4832], ["O", 0.8653, 0.0952, 0.8686], ["O", 0.8231, 0.4726, 0.955], ["N", 0.1264, 0.7715, 0.727], ["O", 0.1821, 0.553, 0.6717], ["O", 0.5806, 0.7433, 0.8366], ["O", 0.7511, 0.0583, 0.5526], ["Al", 0.9822, 0.7082, 0.7504], ["Sm", 0.4217, 0.5149, 0.9513], ["Sm", 0.115, 0.3807, 0.8943], ["O", 0.8172, 0.9718, 0.9553], ["Sm", 0.7026, 0.8923, 0.72], ["O", 0.8719, 0.8761, 0.447], ["O", 0.6384, 0.2348, 0.8854], ["O", 0.4562, 0.9997, 0.6187], ["Sm", 0.0955, 0.3442, 0.5216], ["N", 0.6456, 0.9489, 0.8903], ["O", 0.6208, 0.5952, 0.9719], ["Al", 0.3231, 0.1799, 0.8703], ["O", 0.3389, 0.9112, 0.9961], ["O", 0.7885, 0.7976, 0.5812], ["N", 0.5248, 0.5377, 0.4928], ["O", 0.6366, 0.9645, 0.7908], ["Sm", 0.4989, 0.6445, 0.7727], ["O", 0.0257, 0.091, 0.7795], ["N", 0.1766, 0.8219, 0.8877], ["Al", 0.7904, 0.2406, 0.8657], ["Al", 0.5808, 0.0981, 0.9132], ["Al", 0.0934, 0.8688, 0.5815], ["Sm", 0.219, 0.3611, 0.623], ["Sm", 0.6559, 0.926, 0.61], ["O", 0.4346, 0.5163, 0.7039], ["O", 0.3152, 0.3381, 0.8857], ["O", 0.4062, 0.821, 0.7416], ["Sm", 0.7432, 0.512, 0.5072], ["O", 0.9696, 0.4053, 0.6541], ["O", 0.189, 0.0965, 0.88], ["O", 0.8065, 0.9337, 0.6618], ["O", 0.3943, 0.2016, 0.8202], ["O", 0.5334, 0.003, 0.701], ["Al", 0.3766, 0.8539, 0.6014], ["N", 0.912, 0.8425, 0.8712], ["O", 0.945, 0.6146, 0.7962], ["Sm", 0.8214, 0.4044, 0.6062], ["O", 0.4195, 0.0996, 0.9076], ["N", 0.1628, 0.0857, 0.9837], ["O", 0.9965, 0.0149, 0.493], ["O", 0.7599, 0.6032, 0.8762], ["Al", 0.8653, 0.5096, 0.9022], ["Sm", 0.5186, 0.747, 0.5038], ["Al", 0.8973, 0.6833, 0.5978], ["O", 0.8832, 0.3718, 0.8726], ["Sm", 0.5987, 0.6292, 0.611], ["Al", 0.1131, 0.2336, 0.7754], ["N", 0.3865, 0.8818, 0.4654]]}, "structure_after_r2scan": {"lattice_angstrom": [[10.88, 0.0, 0.0], [0.0, 10.88, 0.0], [0.0, 0.0, 31.173]], "sites_fractional": [["Si", 0.977, 0.985, 0.4386], ["Si", 0.2777, 0.2619, 0.4352], ["Si", 0.9855, 0.4879, 0.4303], ["Si", 0.275, 0.779, 0.4413], ["Si", 0.4879, 0.9811, 0.4388], ["Si", 0.7685, 0.2798, 0.4396], ["Si", 0.4739, 0.4828, 0.4407], ["Si", 0.7639, 0.7635, 0.4331], ["Si", 0.1305, 0.3713, 0.3926], ["Si", 0.3859, 0.124, 0.3929], ["Si", 0.128, 0.8803, 0.3965], ["Si", 0.3724, 0.6291, 0.3949], ["Si", 0.6232, 0.3816, 0.3943], ["Si", 0.8724, 0.1307, 0.3952], ["Si", 0.6221, 0.8749, 0.3917], ["Si", 0.8753, 0.6277, 0.3891], ["Si", 0.0003, 0.2484, 0.3497], ["Si", 0.2519, 0.0018, 0.3506], ["Si", 0.0065, 0.7553, 0.3496], ["Si", 0.2514, 0.503, 0.3497], ["Si", 0.5052, 0.2525, 0.3494], ["Si", 0.7502, 0.003, 0.35], ["Si", 0.4989, 0.7472, 0.3492], ["Si", 0.7474, 0.5001, 0.3485], ["Si", 0.125, 0.125, 0.3054], ["Si", 0.375, 0.375, 0.3054], ["Si", 0.125, 0.625, 0.3054], ["Si", 0.375, 0.875, 0.3054], ["Si", 0.625, 0.125, 0.3054], ["Si", 0.875, 0.375, 0.3054], ["Si", 0.625, 0.625, 0.3054], ["Si", 0.875, 0.875, 0.3054], ["Si", 0.0, 0.0, 0.2618], ["Si", 0.25, 0.25, 0.2618], ["Si", 0.0, 0.5, 0.2618], ["Si", 0.25, 0.75, 0.2618], ["Si", 0.5, 0.0, 0.2618], ["Si", 0.75, 0.25, 0.2618], ["Si", 0.5, 0.5, 0.2618], ["Si", 0.75, 0.75, 0.2618], ["Si", 0.125, 0.375, 0.2181], ["Si", 0.375, 0.125, 0.2181], ["Si", 0.125, 0.875, 0.2181], ["Si", 0.375, 0.625, 0.2181], ["Si", 0.625, 0.375, 0.2181], ["Si", 0.875, 0.125, 0.2181], ["Si", 0.625, 0.875, 0.2181], ["Si", 0.875, 0.625, 0.2181], ["Si", 0.0, 0.25, 0.1745], ["Si", 0.25, 0.0, 0.1745], ["Si", 0.0, 0.75, 0.1745], ["Si", 0.25, 0.5, 0.1745], ["Si", 0.5, 0.25, 0.1745], ["Si", 0.75, 0.0, 0.1745], ["Si", 0.5, 0.75, 0.1745], ["Si", 0.75, 0.5, 0.1745], ["Si", 0.125, 0.125, 0.1309], ["Si", 0.375, 0.375, 0.1309], ["Si", 0.125, 0.625, 0.1309], ["Si", 0.375, 0.875, 0.1309], ["Si", 0.625, 0.125, 0.1309], ["Si", 0.875, 0.375, 0.1309], ["Si", 0.625, 0.625, 0.1309], ["Si", 0.875, 0.875, 0.1309], ["Si", 0.9916, 0.0026, 0.0875], ["Si", 0.2506, 0.2558, 0.088], ["Si", 0.9959, 0.4939, 0.0864], ["Si", 0.251, 0.7474, 0.09], ["Si", 0.5055, 0.9971, 0.0874], ["Si", 0.7593, 0.247, 0.0855], ["Si", 0.5002, 0.498, 0.0836], ["Si", 0.7454, 0.7523, 0.0849], ["Si", 0.119, 0.3652, 0.0417], ["Si", 0.3897, 0.139, 0.0488], ["Si", 0.1111, 0.8612, 0.0512], ["Si", 0.3609, 0.6272, 0.0413], ["Si", 0.6349, 0.3678, 0.0414], ["Si", 0.8812, 0.1236, 0.0373], ["Si", 0.6179, 0.8741, 0.0376], ["Si", 0.8687, 0.6204, 0.0433], ["Si", 0.0577, 0.1972, 0.9911], ["Si", 0.2433, 0.0055, 0.0224], ["Si", 0.0308, 0.7079, 0.0044], ["Si", 0.1809, 0.5405, 0.0022], ["Si", 0.5301, 0.2243, 0.9962], ["Si", 0.7301, 0.0181, 0.9938], ["Si", 0.4421, 0.7908, 0.994], ["Si", 0.7396, 0.5086, 0.9948], ["N", 0.901, 0.8396, 0.7623], ["O", 0.5374, 0.1904, 0.7479], ["Al", 0.8146, 0.9512, 0.899], ["N", 0.4044, 0.4801, 0.6146], ["Sm", 0.9228, 0.1962, 0.6887], ["Al", 0.959, 0.909, 0.6456], ["O", 0.2512, 0.2556, 0.5607], ["O", 0.3177, 0.9862, 0.6835], ["N", 0.7238, 0.7236, 0.4837], ["O", 0.952, 0.2529, 0.5581], ["Al", 0.1226, 0.6242, 0.5139], ["Al", 0.0228, 0.7302, 0.9019], ["Al", 0.887, 0.1167, 0.5771], ["O", 0.7953, 0.5893, 0.6355], ["O", 0.473, 0.5495, 0.8893], ["Al", 0.5617, 0.8948, 0.8394], ["O", 0.4998, 0.4389, 0.7898], ["Sm", 0.345, 0.7125, 0.8646], ["Sm", 0.7381, 0.529, 0.7016], ["Al", 0.4295, 0.0805, 0.6564], ["N", 0.3929, 0.243, 0.6652], ["Sm", 0.2836, 0.957, 0.927], ["O", 0.4698, 0.3123, 0.9605], ["Al", 0.3409, 0.5747, 0.6579], ["Al", 0.2469, 0.7728, 0.7616], ["Al", 0.4298, 0.8353, 0.6843], ["O", 0.0042, 0.5653, 0.8941], ["Sm", 0.9261, 0.3952, 0.7913], ["N", 0.0566, 0.3331, 0.734], ["O", 0.3723, 0.371, 0.4534], ["O", 0.9401, 0.5699, 0.7121], ["N", 0.0302, 0.7619, 0.6264], ["Sm", 0.4376, 0.4018, 0.5431], ["Al", 0.1912, 0.0807, 0.6906], ["O", 0.0337, 0.5358, 0.4769], ["O", 0.1855, 0.4989, 0.5426], ["Sm", 0.3833, 0.3173, 0.7455], ["O", 0.5674, 0.7305, 0.678], ["Al", 0.0443, 0.4572, 0.6947], ["O", 0.4011, 0.9116, 0.8374], ["O", 0.6961, 0.6683, 0.7543], ["O", 0.2159, 0.5044, 0.9523], ["O", 0.9775, 0.9766, 0.5894], ["Sm", 0.4028, 0.0232, 0.7747], ["O", 0.8901, 0.5414, 0.5594], ["O", 0.6387, 0.463, 0.5637], ["Sm", 0.8189, 0.0189, 0.7989], ["Sm", 0.0776, 0.9556, 0.8462], ["Al", 0.1482, 0.7146, 0.667], ["O", 0.1851, 0.913, 0.7817], ["Sm", 0.856, 0.8661, 0.5185], ["O", 0.0909, 0.2896, 0.8202], ["O", 0.6397, 0.4062, 0.6532], ["Sm", 0.7963, 0.7034, 0.8219], ["Al", 0.6931, 0.2217, 0.7531], ["O", 0.9948, 0.7492, 0.9569], ["Al", 0.0465, 0.9187, 0.7452], ["O", 0.7628, 0.2302, 0.807], ["Sm", 0.3347, 0.083, 0.5365], ["N", 0.7124, 0.2697, 0.4888], ["O", 0.0281, 0.266, 0.9471], ["O", 0.8803, 0.388, 0.4482], ["Al", 0.6368, 0.1434, 0.5144], ["N", 0.3178, 0.746, 0.6483], ["O", 0.82, 0.1683, 0.625], ["O", 0.5045, 0.1988, 0.5417], ["O", 0.7714, 0.0909, 0.7324], ["O", 0.3009, 0.6597, 0.7965], ["Sm", 0.63, 0.7148, 0.9138], ["O", 0.1225, 0.1743, 0.6538], ["O", 0.2355, 0.7013, 0.4837], ["O", 0.0453, 0.9839, 0.6905], ["N", 0.6167, 0.1105, 0.9721], ["O", 0.237, 0.8976, 0.569], ["O", 0.0332, 0.751, 0.5363], ["O", 0.562, 0.0262, 0.4826], ["N", 0.4356, 0.7626, 0.9405], ["O", 0.2372, 0.1467, 0.7421], ["Al", 0.4827, 0.3803, 0.6546], ["N", 0.5077, 0.7864, 0.5726], ["O", 0.7816, 0.3447, 0.7323], ["Sm", 0.5071, 0.369, 0.8564], ["O", 0.2245, 0.1971, 0.4784], ["O", 0.874, 0.0844, 0.8695], ["O", 0.8228, 0.4608, 0.9554], ["N", 0.1195, 0.753, 0.724], ["O", 0.1766, 0.5415, 0.6691], ["O", 0.5717, 0.7318, 0.8382], ["O", 0.7494, 0.0507, 0.5485], ["Al", 0.9786, 0.6873, 0.749], ["Sm", 0.4251, 0.507, 0.9555], ["Sm", 0.1116, 0.3683, 0.8941], ["O", 0.8079, 0.954, 0.9553], ["Sm", 0.7016, 0.8704, 0.7189], ["O", 0.8713, 0.8722, 0.4416], ["O", 0.6483, 0.2273, 0.8863], ["O", 0.4273, 0.0079, 0.6041], ["Sm", 0.0925, 0.3316, 0.5157], ["N", 0.6478, 0.9495, 0.8858], ["O", 0.6266, 0.5904, 0.9743], ["Al", 0.321, 0.1766, 0.868], ["O", 0.3411, 0.9078, 0.9977], ["O", 0.7802, 0.7796, 0.5805], ["N", 0.5206, 0.5351, 0.4887], ["O", 0.6188, 0.9424, 0.788], ["Sm", 0.4951, 0.6303, 0.7672], ["O", 0.0132, 0.076, 0.7717], ["N", 0.1694, 0.8111, 0.8875], ["Al", 0.7954, 0.2269, 0.8643], ["Al", 0.5838, 0.0937, 0.9121], ["Al", 0.0881, 0.8479, 0.5774], ["Sm", 0.2041, 0.3353, 0.6235], ["Sm", 0.6531, 0.9356, 0.6071], ["O", 0.4257, 0.4972, 0.7014], ["O", 0.3141, 0.3336, 0.8826], ["O", 0.3956, 0.8135, 0.7395], ["Sm", 0.7418, 0.505, 0.504], ["O", 0.9785, 0.3839, 0.6499], ["O", 0.1892, 0.0927, 0.8796], ["O", 0.8059, 0.9087, 0.6588], ["O", 0.3822, 0.1944, 0.8162], ["O", 0.543, 0.9676, 0.6758], ["Al", 0.3667, 0.845, 0.5979], ["N", 0.902, 0.8288, 0.8722], ["O", 0.9543, 0.5972, 0.7958], ["Sm", 0.8127, 0.3845, 0.6035], ["O", 0.4249, 0.0995, 0.9029], ["N", 0.1619, 0.0816, 0.9846], ["O", 0.994, 0.0132, 0.4889], ["O", 0.7438, 0.5715, 0.8755], ["Al", 0.8593, 0.4922, 0.902], ["Sm", 0.5124, 0.7458, 0.5007], ["Al", 0.8905, 0.6662, 0.5978], ["O", 0.8865, 0.3578, 0.8707], ["Sm", 0.5936, 0.6216, 0.6105], ["Al", 0.1095, 0.2117, 0.7712], ["N", 0.3808, 0.883, 0.4594]]}, "definitions": "The barrier for holes is the channel's valence edge less the insulator's, and that for electrons is the insulator's conduction edge less the channel's. By our own rule, the glass's valence edge passes over one filled level for every 20 anions, which in oxides usually puts it 0.2 to 0.7 eV under the highest, and with nitrogen can put it further. Its conduction edge passes over up to as many empty levels that are spread over fewer than ten atoms.", "run_times": ["r²SCAN and HSE06 on the channel's crystal in our DFT code (8 atoms): 26 s on 16 vCPUs (Intel Xeon).", "melt, quench and vibrations of the glass with PET-MAD, 6 runs (109 atoms): 2,143 to 3,160 s each on 4 vCPUs (AMD EPYC).", "r²SCAN relaxation of the glass in our DFT code, 6 runs (109 atoms): 194 to 460 s each on 16 vCPUs (AMD EPYC, Intel Xeon).", "levels of the glass in our DFT code, once with HSE06 and twice with dielectric-dependent PBE0, 6 runs (109 atoms): 229 to 489 s each on 16 vCPUs (AMD EPYC, Intel Xeon).", "melt and quench of the insulator on the channel with PET-MAD, 10 runs (225 atoms): 534 to 1,779 s each on 16 vCPUs (AMD EPYC, Intel Xeon).", "r²SCAN relaxation of the stack in our DFT code, 10 runs (225 atoms): 132 to 338 s each on 16 vCPUs (AMD EPYC, Intel Xeon)."]}